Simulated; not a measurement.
{"series": "Loss of a proton from Co(III) with 1 × sulfate, at a net charge of q", "what_changes": "the net charge q, by protons", "about": "These values are gathered from the members' own records, and the series may have further members that aren't given here. A pair of members is compared in the methods that have both. The methods disagree on it if two put it in opposite orders, each by more than any stated margin, and it's otherwise too close to tell if one is within that margin. Signs are counted likewise. A percentage is null where the mean size is within the margin. Agreement between methods doesn't show that they're right.", "quantities": [{"quantity": "pKa, with 12 outer waters", "methods_and_checks": ["Single points in def2-TZVPD and SMD water, with any CCSD(T) in a local approximation (DLPNO) and near its basis limit, on B3LYP-D4's structures and vibrations of the lowest forms that a learned potential proposed, at 25 °C. Any CCSD(T) has ωB97M-V's outer waters. All methods share their arrangements, which scatter by about 6 kJ/mol a solute, so small differences between members may be chance. Against 183 pKa values of complexes and oxoacids that were measured, or follow from measured constants, ωB97M-V's values with 12 outer waters were 1.6 powers of ten off on average (26% of their mean size), with a mean error of −0.3. The other methods' average misses were: PBE0-D3(BJ) 2.2, r²SCAN-D4 2.6, CCSD(T) 2.1 (on 81). Between like-charged cases that differ only in the ion or the ligand, the 1548 changes were off by 55% of their measured mean size, and 90% of the 1221 of a power of ten or more had the right sign. Within one oxidation state, the 563 changes were off by 80% of their measured mean size, and 85% of the 362 of a power of ten or more had the right sign. The check of ωB97M-V, whose marks were 2 powers of ten, 50% and 85%, was missed. "], "members": [{"member": "q = +2", "note": "[Co(HSO₄)(H₂O)₅]²⁺ ⇌ [Co(SO₄)(H₂O)₅]⁺ + H⁺.", "ωB97M-V": -7.3, "PBE0-D3(BJ)": -8.1, "r²SCAN-D4": -8.9, "CCSD(T)": -8.2}, {"member": "q = +1", "note": "[Co(SO₄)(H₂O)₅]⁺ ⇌ [Co(SO₄)(OH)(H₂O)₄] + H⁺.", "ωB97M-V": 5.4, "PBE0-D3(BJ)": 4.1, "r²SCAN-D4": 3.0, "CCSD(T)": 5.3}], "agreement": {"margin": 0.5, "all methods": {"on_each_member's_sign": {"agree": 2, "disagree": 0}, "on_each_pair's_order": {"agree": 1, "disagree": 0}}, "PBE0-D3(BJ) against ωB97M-V": {"on_each_member's_sign": {"agree": 2, "disagree": 0}, "on_each_pair's_order": {"agree": 1, "disagree": 0}, "mean_difference": -1.05, "mean_absolute_difference_as_percent_of_the_mean_size": 16.5, "mean_absolute_difference_in_changes_between_members_as_percent_of_their_mean_size": 3.9}, "r²SCAN-D4 against ωB97M-V": {"on_each_member's_sign": {"agree": 2, "disagree": 0}, "on_each_pair's_order": {"agree": 1, "disagree": 0}, "mean_difference": -2.0, "mean_absolute_difference_as_percent_of_the_mean_size": 31.5, "mean_absolute_difference_in_changes_between_members_as_percent_of_their_mean_size": 6.3}, "CCSD(T) against ωB97M-V": {"on_each_member's_sign": {"agree": 2, "disagree": 0}, "on_each_pair's_order": {"agree": 1, "disagree": 0}, "mean_difference": -0.5, "mean_absolute_difference_as_percent_of_the_mean_size": 7.9, "mean_absolute_difference_in_changes_between_members_as_percent_of_their_mean_size": 6.3}}}, {"quantity": "pKa, with no outer waters", "methods_and_checks": ["Single points in def2-TZVPD and SMD water, with any CCSD(T) in a local approximation (DLPNO) and near its basis limit, on B3LYP-D4's structures and vibrations of the lowest forms that a learned potential proposed, at 25 °C. Each species' form was chosen by ωB97M-V, allowing for outer waters, and so needn't be its lowest without them, or in another method. Against 184 pKa values of complexes and oxoacids that were measured, or follow from measured constants, ωB97M-V's values with no outer waters were 3.7 powers of ten off on average (61% of their mean size), with a mean error of −1.6. The other methods' average misses were: PBE0-D3(BJ) 3.7, r²SCAN-D4 3.6, LC-ωPBE-D3(BJ) 3.8, CCSD(T) 4.3 (on 98). Between like-charged cases that differ only in the ion or the ligand, the 1583 changes were off by 91% of their measured mean size, and 87% of the 1256 of a power of ten or more had the right sign. Within one oxidation state, the 564 changes were off by 118% of their measured mean size, and 85% of the 363 of a power of ten or more had the right sign. The check of ωB97M-V, whose marks were 2 powers of ten, 50% and 85%, was missed. "], "members": [{"member": "q = +2", "note": "[Co(HSO₄)(H₂O)₅]²⁺ ⇌ [Co(SO₄)(H₂O)₅]⁺ + H⁺.", "ωB97M-V": -11.6, "PBE0-D3(BJ)": -9.8, "r²SCAN-D4": -11.0, "LC-ωPBE-D3(BJ)": -9.5, "CCSD(T)": -10.8}, {"member": "q = +1", "note": "[Co(SO₄)(H₂O)₅]⁺ ⇌ [Co(SO₄)(OH)(H₂O)₄] + H⁺.", "ωB97M-V": -2.7, "PBE0-D3(BJ)": 0.0, "r²SCAN-D4": -1.3, "LC-ωPBE-D3(BJ)": -0.2, "CCSD(T)": -1.1}], "agreement": {"margin": 0.5, "all methods": {"on_each_member's_sign": {"agree": 1, "disagree": 0, "too_close_to_tell": 1}, "on_each_pair's_order": {"agree": 1, "disagree": 0}}, "PBE0-D3(BJ) against ωB97M-V": {"on_each_member's_sign": {"agree": 1, "disagree": 0, "too_close_to_tell": 1}, "on_each_pair's_order": {"agree": 1, "disagree": 0}, "mean_difference": 2.25, "mean_absolute_difference_as_percent_of_the_mean_size": 31.5, "mean_absolute_difference_in_changes_between_members_as_percent_of_their_mean_size": 10.1}, "r²SCAN-D4 against ωB97M-V": {"on_each_member's_sign": {"agree": 2, "disagree": 0}, "on_each_pair's_order": {"agree": 1, "disagree": 0}, "mean_difference": 1.0, "mean_absolute_difference_as_percent_of_the_mean_size": 14.0, "mean_absolute_difference_in_changes_between_members_as_percent_of_their_mean_size": 9.0}, "LC-ωPBE-D3(BJ) against ωB97M-V": {"on_each_member's_sign": {"agree": 1, "disagree": 0, "too_close_to_tell": 1}, "on_each_pair's_order": {"agree": 1, "disagree": 0}, "mean_difference": 2.3, "mean_absolute_difference_as_percent_of_the_mean_size": 32.2, "mean_absolute_difference_in_changes_between_members_as_percent_of_their_mean_size": 4.5}, "CCSD(T) against ωB97M-V": {"on_each_member's_sign": {"agree": 2, "disagree": 0}, "on_each_pair's_order": {"agree": 1, "disagree": 0}, "mean_difference": 1.2, "mean_absolute_difference_as_percent_of_the_mean_size": 16.8, "mean_absolute_difference_in_changes_between_members_as_percent_of_their_mean_size": 9.0}}}]}